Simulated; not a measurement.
{"formula": "ScZrMoO6", "space_group": "P4_2nm", "property": "Bader charges", "method": {"name": "r²SCAN+U (U = 2.7 eV on Mo), with Bader's analysis of the density", "program": "our DFT code", "known_error": "In our tests on over 100 crystals, our DFT code's and VASP's mean charges of an element differed by 0.01 e in the median, and by about 0.3 e at most, in perchlorates, where our DFT code's match a calculation with all the electrons."}, "notes": ["A Bader charge is not an oxidation state: in a salt it's usually smaller, and in an alloy it also counts how the atoms share the space.", "Our own script averages the atoms' charges, and gives any maximum of the density on a bond between two like atoms of a non-metal or metalloid to those atoms.", "The remaining notes are on the crystal's structure and ground state.", "The gap in r²SCAN+U may be too narrow, but a U on Mo or W can also open a gap in a crystal that is really a metal.", "r²SCAN+U can choose the wrong magnetic order, or give one to a crystal that really has none.", "A U can give moments to a compound with one d electron that really has none, as it does the metal SrVO₃, and VO₂, whose ions really pair."], "values": {"mean_charges_e": {"Sc": 2.15, "Zr": 2.71, "Mo": 2.71, "O": -1.26}, "mean_basin_volumes_Å3": {"Sc": 8.4, "Zr": 10.1, "Mo": 9.5, "O": 13.4}}, "structure": {"cell": {"a": 4.751, "c": 9.599}, "sites": [["Sc", "2a", 0, 0, 0], ["Zr", "2a", 0, 0, 0.3408], ["Mo", "2a", 0, 0, 0.6703], ["O", "4c", 0.1926, 0.1926, 0.8297], ["O", "4c", 0.1921, 0.1921, 0.509], ["O", "4c", 0.2143, 0.2143, 0.1713]], "relaxed_in": "r²SCAN+U (U = 2.7 eV on Mo)", "starting_structure": "a calculated one from the Alexandria database"}, "ground_state": {"method": "r²SCAN+U", "program": "our DFT code", "energy_above_hull_meV_per_atom": 57, "magnetic_order": "antiferromagnetic"}, "run_times": {"this_property": ["Our DFT code, r²SCAN+U single point with Bader charges (36 atoms, 96 k-points, spin-polarised): 81 s on 16 vCPUs (AMD EPYC)."]}}